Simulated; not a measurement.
{"formula": "Hg3BeTe4", "space_group": "I-42m", "property": "orbital make-up of the electronic states", "method": {"name": "r²SCAN+rVV10, with Löwdin's projections of the states", "program": "our DFT code", "known_error": "In our tests on 61 crystals, our DFT code and VASP agreed within 0.05 eV on a centre and 1 point on a share nine times in ten, but another choice of orbitals often changes a share by 10 to 60% of itself, and typically moves a centre by 0.1 eV, or by 0.3 for an early metal's d and 0.7 for a metal's p."}, "notes": ["Our DFT code projects the states on free atoms' orbitals, made orthogonal by Löwdin's method, and our own script averages over energy, so counts and shares are approximate.", "A shell's centre is the mean energy of the middle 80% of its filled states, over all its element's atoms, and its marks are the means around their 10% and 90% points. Its count includes its share of the bonds, so a formally empty shell has one too.", "Energies are from the valence-band top, and states are counted down to −17 eV. A shell may have gaps between its marks, so its centre is a mean and needn't be a level. Weight in a distant band can pull a mark far out, and the centre too.", "The shares of the highest filled and the lowest empty state are means over any states that are degenerate with them. Those within 0.3 eV can differ, since a flatter band nearby can outweigh that state.", "These states are calculated without spin–orbit coupling, which would split Hg 5d and Te 5p, and could mix or swap the make-up of the band edges.", "The remaining notes are on the crystal's structure and ground state.", "The ground state's two gaps alone don't show whether spin–orbit coupling has inverted the bands.", "With spin–orbit coupling a gap in r²SCAN+rVV10 is usually too narrow, unless the bands are inverted, so it needn't be nearer the real one than the gap without."], "caution": "Some of these results are doubtful; see the notes after them.", "structure": {"cell": {"a": 6.301, "c": 12.516}, "sites": [["Hg", "2a", 0, 0, 0], ["Hg", "4d", 0, 0.5, 0.25], ["Be", "2b", 0, 0, 0.5], ["Te", "8i", 0.2239, 0.2239, 0.386]], "relaxed_in": "r²SCAN+rVV10", "starting_structure": "a calculated one from the Alexandria database"}, "values": {"filled_shells": {"Hg 5d": {"electrons_per_atom": 10.0, "centre_eV": -7.02, "lower_mark_eV": -7.3, "upper_mark_eV": -6.3}, "Te 5s": {"electrons_per_atom": 1.8, "centre_eV": -11.34, "lower_mark_eV": -12.0, "upper_mark_eV": -7.2}, "Te 5p": {"electrons_per_atom": 4.7, "centre_eV": -2.56, "lower_mark_eV": -5.9, "upper_mark_eV": -0.8}}, "shares_within_0.3_eV_of_the_valence_band_top_percent": {"Te 5p": 89, "Hg 5d": 7, "the rest": 4}, "shares_within_0.3_eV_of_the_conduction_band_bottom_percent": {"Te 5s": 24, "Te 5p": 19, "Hg 5d": 1, "the rest": 57}, "shares_of_the_highest_filled_state_percent": {"Te 5p": 90, "Hg 5d": 7, "the rest": 3}, "shares_of_the_lowest_empty_state_percent": {"Te 5s": 28, "Te 5p": 7, "the rest": 64}}, "ground_state": {"method": "r²SCAN+rVV10", "program": "our DFT code", "energy_above_hull_meV_per_atom": 14, "magnetic_order": "none"}, "notes_on_the_results": {"notes": ["At the conduction-band bottom the band is so light that few k-points lie near it, so the shares within 0.3 eV of it may be off by 10 points.", "The rest of the states lies in shells that aren't named, such as most elements' outer s, or in no orbital, as between the atoms. At the conduction-band bottom it is so large that the named shells are a poor description. Most metals' empty p shells aren't projected on, so their neighbours' counts and shares take in part of that weight.", "The remaining notes are on the crystal's structure and ground state.", "In r²SCAN+rVV10, a gap as narrow as this crystal's is often half the real one, or less."]}, "run_times": {"this_property": ["Our DFT code, r²SCAN+rVV10 single point with density of states (8 atoms, 5×5×5 k-mesh, 10×10×10 k-mesh for the density of states): 21 s on 16 vCPUs (AMD EPYC)."]}}